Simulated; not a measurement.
{"material": "amorphous Al₂O₃", "defect": "S in place of Al", "method": "These results are calculated by density functional theory, in the hybrid HSE06 unless a key names another functional. The film is modelled by 6 periodic cells, with no surface, which were chosen from 8 for a low energy and a wide gap. First the learned potential PET-MAD-S 1.6 quenched them from the melt at about 60 K/ps, with springs to keep hot anions from pairing. r²SCAN then aged each by keeping whichever of over 100 local disturbances lowered it, and r²SCAN+rVV10 relaxed it to zero stress. Plain r²SCAN then relaxed its atoms once more. Each site is a random Al atom of a cell. The film only relaxes about the defect, and isn't melted or annealed with it, so an impurity that was there during growth may be bonded otherwise. Our plane-wave PAW DFT code relaxed each charge at fixed volume and spin, first in r²SCAN (500 eV) from distorted starts and from the neighbouring charges' structures, and then in HSE06 (450 eV) from the best of those, at the k-point (¼, ¼, ¼), with Γ too for the band edges. Spin–orbit coupling and zero-point motion are left out. Charged cells have Kumagai and Oba's correction, and vertical levels that of Gake et al., both in our own code, with the film's dielectric constants from perturbation theory in r²SCAN, at Γ in one to three of its cells.", "known_error": "In our tests, mostly on vacancies, H and main-group guests in oxides and nitrides, a site's thermodynamic level in HSE06 moved by 0.05 eV in VASP at the same structures (root mean square), by 0.2 in a cell four times as large, and by 0.2 with 60% more starts, which moved a mean of six sites by 0.1. Most hardly moved, and a few by 1 eV or more. Those starts moved HSE06's vertical levels by 0.4 eV, and formation energies in both HSE06 and r²SCAN by 0.2, apart from two sites in Si₃N₄. Where we compared them, HSE06's gaps of such cells lay from about 1.5 eV under measured ones (SiO₂ and AlN) to about 1 over (Nb₂O₅), so whether a level near an edge is in a real film's gap isn't settled.", "check_against_measurements": "In HSE06, eleven vertical levels in amorphous oxides were 0.9 eV from measured absorption, photoemission and detrapping energies (root mean square), which misses our bar of 0.6, though an absorption also has the attraction that these leave out. The error in a change was 1.2 eV, against 2.1 for predicting none. HSE06's thermodynamic levels in two silicate glasses failed against redox potentials in melts: under 80% of pairs were in order, and changes were worse than predicting none. A melt compensates each charge and these cells don't, and the errors follow the defect's charge, by about 1 eV for each unit.", "definitions": "A level is the Fermi level at which two relaxed charges are equal in energy, whatever barrier lies between them. A vertical level keeps the atoms of its first charge, and has no attraction between electron and hole. Each method's edges are its own highest filled and lowest empty levels of the same cell with nothing added. They can be tail states, and they and the film's own traps can lie on the miscoordinated atoms that a fast quench leaves. U is the level at which a charge gains an electron less that at which it loses one. It is given only at sites where every carrier is on or beside the defect, and the spin on the S changes in both steps with no bond between anions made or broken, so its mean needn't be the difference of the mean levels. A carrier counts as spread if under about half of it lies in a sphere of 15 atoms' volume. So small a cell can't hold a shallow, hydrogen-like state. A state with no unpaired electron is spin-restricted. Each method has its own state of each charge, which is the lowest that it found, except that one with a spread carrier has to be 0.7 eV lower to count, and one with a carrier trapped elsewhere 0.5 eV. Charges that weren't tried can be lower, as the film itself can trap further carriers. A bond is any contact within 0.45 Å of the covalent radii's sum that no third atom bridges at over 80°. Formation energies have the Fermi level at the method's own valence edge, and exchange atoms with orthorhombic S₈ and fcc Al. They leave out what the glass itself gained, where undoing the defect shows a gain. If the S held all the change, its formal valence would be the charge plus 3. An atom's spin or share is that in its Voronoi cell.", "charges_tried": ["+3", "+2", "+1", "0"], "site": "2 of 6", "place_angstrom": [1.35, 7.0, 5.89], "bonds_of_the_Al_that_was_there_in_r2scan": "O at 1.77, O at 1.81, O at 1.83, O at 1.88, O at 1.89 Å", "the_host_cells_atoms_by_number_of_bonds_in_r2scan": {"Al": {"4": 15, "5": 23, "6": 6}, "O": {"3": 53, "4": 13}}, "structure_before_relaxing_made_from_the_r2scan_host": {"lattice_angstrom": [[10.613, 0.201, -0.081], [0.205, 10.437, 0.081], [-0.082, 0.079, 10.507]], "positions_angstrom": {"Al1": [0.09, 1.56, 0.84], "Al2": [10.36, 4.73, 2.03], "Al3": [6.08, 9.12, 5.41], "Al4": [9.08, 7.19, 0.72], "Al5": [10.92, 10.19, 6.19], "Al6": [1.1, 4.56, 4.69], "Al7": [6.62, 8.23, 0.24], "Al8": [9.06, 8.56, 5.36], "Al9": [1.17, 6.33, 0.69], "Al10": [4.14, 3.89, 6.07], "Al11": [7.08, 5.2, 1.77], "Al12": [8.58, 2.74, 2.85], "Al13": [2.58, 0.48, 10.49], "Al14": [9.51, 4.34, 10.03], "Al15": [2.22, 7.5, 3.26], "Al16": [2.23, 0.08, 2.8], "Al17": [2.49, 2.92, 2.47], "Al18": [5.13, 1.25, 6.06], "Al19": [7.21, 7.86, 8.08], "Al20": [0.53, 5.56, 7.91], "Al21": [8.42, 10.6, 7.16], "Al22": [1.73, 3.21, 9.79], "Al23": [7.7, 0.56, 4.2], "Al24": [4.94, 3.39, 0.65], "Al25": [4.23, 6.46, 1.15], "Al26": [4.42, 6.78, 4.52], "Al27": [8.57, 10.39, 1.24], "Al28": [3.4, 0.84, 7.99], "Al29": [3.11, 9.39, 5.75], "Al30": [7.22, 7.48, 3.51], "Al31": [3.38, 5.25, 9.05], "Al32": [4.31, 8.61, 8.99], "Al33": [5.32, 0.55, 1.58], "Al34": [9.28, 2.84, 5.79], "Al35": [0.6, 8.96, 0.97], "Al36": [8.89, 1.88, 8.99], "Al37": [0.77, 8.59, 8.83], "Al38": [8.07, 4.79, 7.88], "Al39": [5.87, 0.5, 9.29], "Al40": [1.98, 2.05, 5.36], "Al41": [5.67, 2.74, 3.42], "Al42": [5.21, 6.2, 7.2], "Al43": [8.29, 5.3, 4.63], "O44": [8.32, 8.74, 7.01], "O45": [2.55, 9.13, 3.89], "O46": [5.61, 7.96, 4.1], "O47": [4.9, 7.86, 0.37], "O48": [7.68, 9.16, 4.2], "O49": [2.32, 1.61, 3.64], "O50": [1.3, 4.11, 2.92], "O51": [4.42, 4.56, 7.69], "O52": [2.65, 3.84, 5.13], "O53": [8.09, 3.51, 9.12], "O54": [4.93, 5.49, 5.53], "O55": [3.56, 0.18, 1.6], "O56": [6.92, 5.65, 3.52], "O57": [7.93, 7.68, 9.81], "O58": [6.89, 6.04, 7.9], "O59": [4.64, 10.19, 5.4], "O60": [0.76, 0.08, 1.77], "O61": [8.58, 7.0, 4.72], "O62": [9.1, 1.82, 7.19], "O63": [3.36, 1.94, 6.51], "O64": [9.35, 4.43, 3.54], "O65": [6.83, 9.94, 0.89], "O66": [7.57, 0.63, 8.7], "O67": [8.4, 4.39, 6.17], "O68": [5.33, 2.82, 5.15], "O69": [6.1, 9.01, 8.99], "O70": [10.71, 7.76, 10.08], "O71": [4.14, 6.87, 8.51], "O72": [3.13, 7.54, 5.64], "O73": [3.75, 6.57, 2.88], "O74": [10.49, 2.8, 9.6], "O75": [10.85, 8.54, 5.49], "O76": [1.85, 2.16, 0.93], "O77": [9.48, 8.92, 1.32], "O78": [8.15, 2.31, 4.53], "O79": [1.4, 6.33, 4.22], "O80": [1.78, 4.55, 8.55], "O81": [2.77, 6.14, 10.64], "O82": [0.5, 5.4, 6.19], "O83": [0.35, 2.83, 5.37], "O84": [1.73, 7.82, 1.67], "O85": [5.88, 7.9, 6.69], "O86": [1.59, 0.27, 5.76], "O87": [7.36, 7.29, 1.71], "O88": [10.36, 6.49, 1.81], "O89": [0.6, 4.6, 0.35], "O90": [8.48, 0.91, 2.59], "O91": [5.16, 1.19, 7.84], "O92": [9.6, 5.42, 8.55], "O93": [9.32, 0.88, 0.03], "O94": [9.36, 10.47, 5.44], "O95": [4.26, 3.12, 2.33], "O96": [1.21, 7.22, 7.77], "O97": [6.96, 3.41, 2.33], "O98": [9.81, 3.02, 1.61], "O99": [6.74, 0.37, 5.86], "O100": [2.28, 1.61, 9.1], "O101": [5.49, 5.13, 0.93], "O102": [5.94, 1.0, 3.18], "O103": [5.6, 1.76, 0.26], "O104": [8.56, 5.19, 0.74], "O105": [3.3, 9.5, 7.62], "O106": [3.5, 3.78, 10.14], "O107": [4.25, 10.33, 9.73], "O108": [1.6, 9.6, 10.1], "O109": [10.49, 9.99, 7.86], "S110": [1.35, 7.0, 5.89]}}, "gap_in_hse06_ev": 5.55, "gap_in_r2scan_ev": 4.45, "levels": [{"charges": "+3/+2", "above_valence_edge_in_hse06_ev": 3.03, "below_conduction_edge_in_hse06_ev": 2.53, "above_valence_edge_in_r2scan_ev": 1.85}, {"charges": "+2/+1", "above_valence_edge_in_hse06_ev": 0.69, "below_conduction_edge_in_hse06_ev": 4.86, "above_valence_edge_in_r2scan_ev": -0.11}, {"charges": "+1/0", "above_valence_edge_in_hse06_ev": 3.83, "below_conduction_edge_in_hse06_ev": 1.72, "above_valence_edge_in_r2scan_ev": 2.87}, {"charges": "+3/+1", "above_valence_edge_in_hse06_ev": 1.86, "below_conduction_edge_in_hse06_ev": 3.69, "above_valence_edge_in_r2scan_ev": 0.87}], "vertical_levels": [{"from_charge": "+2", "to_charge": "+3", "above_valence_edge_in_hse06_ev": -1.44, "below_conduction_edge_in_hse06_ev": 6.99, "notes_on_hse06": ["Here it lies within the valence band."]}, {"from_charge": "+2", "to_charge": "+1", "above_valence_edge_in_hse06_ev": 2.78, "below_conduction_edge_in_hse06_ev": 2.78}, {"from_charge": "+1", "to_charge": "+2", "above_valence_edge_in_hse06_ev": -0.88, "below_conduction_edge_in_hse06_ev": 6.43, "notes_on_hse06": ["Here it lies within the valence band."]}, {"from_charge": "0", "to_charge": "+1", "above_valence_edge_in_hse06_ev": 0.85, "below_conduction_edge_in_hse06_ev": 4.71}], "u_by_charge_in_hse06_ev": {"+2": -2.33, "+1": 3.14}, "states_in_hse06": [{"charge": "+3", "unpaired_electrons": 0, "lowest_of_the_charges_tried_at_fermi_levels": "below 1.86 eV", "formation_energy_in_r2scan_ev": 3.34, "correction_included_in_hse06_ev": 1.76, "bonds_of_the_added_S": "O at 1.50, O at 1.51, O at 1.53, O at 1.63, O at 1.70 Å", "unpaired_electrons_tried_in_either_method": [0], "starts": {"HSE06": 1, "r²SCAN": 16}, "largest_force_ev_per_angstrom": 0.021, "relaxed_positions_of_atoms_that_moved_over_0.15_angstrom": {"Al3": [5.74, 9.07, 5.61], "Al5": [10.65, 11.0, 6.63], "Al6": [1.21, 4.65, 4.63], "Al7": [6.76, 8.23, 0.31], "Al15": [2.46, 7.55, 3.26], "Al18": [4.98, 1.23, 6.02], "Al20": [0.51, 6.0, 8.43], "Al21": [8.18, 10.34, 7.13], "Al25": [4.37, 6.34, 1.14], "Al26": [5.16, 6.38, 4.12], "Al28": [3.25, 0.81, 7.96], "Al29": [2.66, 9.54, 5.8], "Al30": [7.42, 7.69, 3.47], "Al32": [4.46, 8.47, 9.32], "Al34": [9.32, 3.02, 5.73], "Al35": [0.71, 9.02, 1.06], "Al37": [1.11, 8.91, 8.66], "Al40": [1.94, 2.18, 5.3], "O44": [8.25, 8.56, 6.99], "O46": [5.81, 8.03, 4.18], "O47": [5.05, 7.79, 0.46], "O48": [8.11, 9.21, 3.92], "O50": [1.34, 4.26, 2.87], "O56": [6.7, 5.66, 3.54], "O59": [4.34, 10.12, 5.61], "O62": [9.52, 1.99, 7.13], "O64": [9.16, 4.53, 3.43], "O65": [6.91, 9.87, 1.02], "O66": [7.53, 0.75, 8.52], "O69": [6.19, 9.03, 9.1], "O70": [11.22, 7.5, 9.67], "O72": [2.6, 7.62, 5.9], "O73": [3.94, 6.57, 2.88], "O75": [10.85, 8.34, 5.28], "O77": [9.59, 8.87, 1.08], "O79": [1.47, 6.47, 4.3], "O80": [1.73, 4.74, 8.59], "O81": [2.88, 6.04, 10.76], "O82": [0.69, 5.67, 6.18], "O83": [0.36, 3.12, 5.28], "O85": [5.7, 7.92, 6.89], "O86": [1.25, 0.5, 5.66], "O91": [5.04, 1.08, 7.78], "O94": [9.28, 10.41, 5.66], "O96": [0.93, 7.44, 7.44], "O99": [6.57, 0.16, 5.76], "O105": [2.58, 9.64, 7.65], "O107": [4.15, 10.21, 9.64], "O108": [1.57, 9.72, 10.21], "O109": [10.36, 10.07, 8.04], "S110": [1.19, 7.09, 5.86]}}, {"charge": "+2", "unpaired_electrons": 1, "carriers": "on or beside the defect", "formation_energy_in_r2scan_ev": 5.19, "correction_included_in_hse06_ev": 1.03, "bonds_of_the_added_S": "O at 1.46, O at 1.47, O at 1.71, O at 1.76 Å", "atoms_with_most_spin": [{"atom": "S110", "spin": 0.41}, {"atom": "O96", "spin": 0.18, "from_the_added_atom_angstrom": 1.7, "bonds": "S at 1.71, Al at 1.85, Al at 1.97 Å"}, {"atom": "O79", "spin": 0.18, "from_the_added_atom_angstrom": 1.8, "bonds": "S at 1.76, Al at 1.79, Al at 1.81 Å"}], "other_minima": [{"uncorrected_energy_over_this_in_hse06_ev": 0.13, "unpaired_electrons": 1}], "unpaired_electrons_tried_in_either_method": [1], "starts": {"HSE06": 2, "r²SCAN": 20}, "largest_force_ev_per_angstrom": 0.015, "relaxed_positions_of_atoms_that_moved_over_0.15_angstrom": {"Al5": [10.76, 11.12, 6.43], "Al6": [1.27, 4.8, 4.55], "Al15": [2.58, 7.57, 3.2], "Al20": [0.38, 5.39, 7.66], "Al21": [8.34, 10.48, 7.22], "Al25": [4.28, 6.38, 0.95], "Al26": [5.11, 6.28, 3.97], "Al29": [3.09, 9.57, 5.87], "Al34": [9.07, 2.8, 5.85], "Al38": [7.93, 4.76, 7.93], "Al43": [9.01, 5.39, 4.98], "O45": [2.72, 9.13, 3.95], "O50": [1.37, 4.25, 2.88], "O52": [2.45, 3.82, 5.28], "O54": [4.65, 5.56, 5.45], "O56": [6.67, 5.73, 3.38], "O72": [2.66, 7.83, 6.12], "O73": [3.88, 6.44, 2.71], "O75": [10.91, 8.37, 5.38], "O79": [1.69, 6.53, 4.39], "O80": [1.7, 4.56, 8.4], "O82": [0.05, 5.16, 5.87], "O83": [0.17, 2.25, 5.72], "O96": [0.87, 7.18, 7.6], "O101": [5.54, 5.07, 0.78], "O105": [3.38, 9.62, 7.68], "S110": [1.33, 7.25, 5.95]}}, {"charge": "+1", "unpaired_electrons": 0, "carriers": "on or beside the defect", "lowest_of_the_charges_tried_at_fermi_levels": "above 1.86 eV and below 3.83 eV", "formation_energy_in_r2scan_ev": 5.09, "correction_included_in_hse06_ev": 0.28, "bonds_of_the_added_S": "O at 1.48, O at 1.51, O at 1.74, O at 2.02 Å", "other_minima": [{"uncorrected_energy_over_this_in_hse06_ev": 0.09, "unpaired_electrons": 0}], "unpaired_electrons_tried_in_either_method": [0, 2], "starts": {"HSE06": 2, "r²SCAN": 38}, "largest_force_ev_per_angstrom": 0.028, "relaxed_positions_of_atoms_that_moved_over_0.15_angstrom": {"Al5": [10.81, 11.12, 6.46], "Al6": [1.29, 4.81, 4.55], "Al15": [2.61, 7.58, 3.18], "Al20": [0.44, 5.52, 7.64], "Al21": [8.44, 10.44, 7.26], "Al25": [4.29, 6.38, 0.93], "Al26": [5.14, 6.29, 3.96], "Al29": [3.12, 9.54, 5.86], "Al30": [7.36, 7.51, 3.45], "Al31": [3.29, 5.28, 8.93], "Al34": [9.12, 2.82, 5.88], "Al37": [0.62, 8.65, 8.87], "Al43": [9.0, 5.36, 4.96], "O45": [2.76, 9.14, 3.94], "O52": [2.49, 3.8, 5.25], "O54": [4.7, 5.54, 5.44], "O56": [6.69, 5.74, 3.36], "O67": [8.26, 4.33, 6.22], "O72": [2.77, 7.8, 6.08], "O73": [3.92, 6.46, 2.69], "O75": [11.01, 8.27, 5.46], "O79": [1.75, 6.51, 4.32], "O80": [1.7, 4.56, 8.38], "O82": [0.01, 5.05, 5.83], "O83": [0.21, 2.22, 5.74], "O94": [9.49, 10.37, 5.47], "O96": [0.91, 7.24, 7.87], "O98": [9.9, 2.95, 1.75], "O101": [5.55, 5.06, 0.78], "O105": [3.43, 9.62, 7.68], "S110": [1.48, 7.09, 5.93]}}, {"charge": "0", "unpaired_electrons": 1, "carriers": "on or beside the defect", "lowest_of_the_charges_tried_at_fermi_levels": "above 3.83 eV", "formation_energy_in_r2scan_ev": 7.96, "bonds_of_the_added_S": "O at 1.52, O at 1.56 Å", "atoms_with_most_spin": [{"atom": "S110", "spin": 0.59}, {"atom": "O72", "spin": 0.11, "from_the_added_atom_angstrom": 1.5, "bonds": "S at 1.52, Al at 1.82 Å"}, {"atom": "O79", "spin": 0.11, "from_the_added_atom_angstrom": 1.6, "bonds": "S at 1.56, Al at 1.79 Å"}], "other_minima": [{"uncorrected_energy_over_this_in_hse06_ev": 0.36, "unpaired_electrons": 1}], "unpaired_electrons_tried_in_either_method": [1], "starts": {"HSE06": 2, "r²SCAN": 28}, "largest_force_ev_per_angstrom": 0.028, "relaxed_positions_of_atoms_that_moved_over_0.15_angstrom": {"Al5": [10.94, 10.02, 6.15], "Al6": [0.89, 4.26, 4.68], "Al15": [2.56, 7.54, 3.21], "Al20": [0.45, 5.59, 7.74], "Al21": [8.53, 10.53, 7.24], "Al25": [4.28, 6.39, 0.93], "Al26": [5.11, 6.29, 3.96], "Al31": [3.26, 5.28, 8.92], "Al34": [9.21, 2.71, 5.88], "Al43": [9.05, 5.41, 5.11], "O45": [2.73, 9.13, 3.91], "O52": [2.49, 3.76, 5.22], "O54": [4.79, 5.49, 5.43], "O56": [6.63, 5.75, 3.29], "O64": [9.51, 4.51, 3.69], "O67": [8.37, 4.28, 6.27], "O70": [10.64, 7.83, 10.24], "O72": [3.24, 7.66, 5.84], "O73": [3.91, 6.48, 2.68], "O75": [10.8, 8.49, 5.35], "O79": [1.84, 6.36, 4.35], "O80": [1.67, 4.51, 8.41], "O82": [0.06, 5.26, 5.98], "O83": [0.27, 2.63, 5.37], "O96": [1.12, 7.17, 8.05], "O98": [9.88, 3.01, 1.78], "O101": [5.54, 5.05, 0.75], "S110": [2.06, 6.69, 5.86]}}]}